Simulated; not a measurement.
{"formula": "ZrGe2", "space_group": "Cmcm", "property": "barrier to an atom's migration", "of": {"atom": "Ge", "mechanism": "interstitial", "path": "the easiest"}, "method": {"name": "r²SCAN in a supercell, on paths from nudged elastic bands in the learned potential PET-MAD", "program": "The DFT code, with UPET 0.3.1 and ASE 3.30 for the paths"}, "notes": ["The barrier is the least energy, above the lowest form of one isolated interstitial, at which the hops that were found join into an endless path. The energy to make the interstitial, its binding to other defects, and zero-point motion are left out.", "The supercell has 54 atoms and repeats every 9.5 Å, with the crystal's lattice held. The interstitial is neutral, since the crystal is a metal.", "The potential's own figures, the hops' lengths and the size corrections come from structures that the learned potential PET-MAD relaxed and DFT didn't. The potential was trained on r²SCAN.", "Each energy has its own size correction, for the strain between the defect and its periodic copies, which the potential finds in a cell of 324 atoms.", "The search follows a limited number of forms and hops, and can miss a lower path.", "Fixed settings of the search for hops, unless a run says otherwise: BFGS relaxes the defect's forms to 0.015 eV/Å or for 150 steps, whichever comes first. Each hop is first relaxed halfway along, in up to 5 of the roomiest ways past the atoms in between. Only hops that may bear on a barrier, and a few more, get a band, by one of those ways. Another way gets one only if its middle lies below that band's top, so a lower way can be missed. A band starts with 5 to 9 images between its ends, and has springs of 1 eV/Å² and the improved tangent. FIRE moves it to 0.3 eV/Å or for 25 steps, and then, with its top image climbing and looser limits for the others, to 0.04 eV/Å or for 80 steps. A band that passes a resting place is split there. A top image that hasn't settled is then moved on its own, by BFGS. A hop is given up if its ends relax to other places, if over 0.12 eV/Å is left on its top image, or if an atom jumps over 2.2 Å between images. In a larger cell BFGS relaxes each form and saddle to 0.01 eV/Å or for 110 steps, with a saddle kept from moving along its band. Any band still running 120 minutes into the search is stopped, and so is any relaxation at 180 minutes.", "Fixed settings of DFT's correction of a hop: it takes up to 10 quasi-Newton steps, which start from the potential's force constants and move no atom over 0.2 Å. They end once the next is predicted to change the energy by under 0.02 eV, or 0.06 after the last that is allowed, and that change is added. A saddle whose first forces reach 0.15 eV/Å (rms) is also tested by a step off it, if any step is left."], "structure": {"cell": {"a": 3.815, "b": 15.235, "c": 3.77}, "sites": [["Zr", "4c", 0, 0.1062, 0.25], ["Ge", "4c", 0, 0.4425, 0.25], ["Ge", "4c", 0, 0.7496, 0.25]], "relaxed_in": "r²SCAN", "starting_structure": "a measured one from the Crystallography Open Database"}, "values": {"barrier_eV": 0.58, "path_crosses_the_crystal": "along c", "hops_calculated_in_DFT": [{"between": "two like interstitial sites", "atoms_move_by_Å": [2.11, 2.11], "saddle_above_the_lowest_form_eV": 0.58}, {"between": "two like interstitial sites", "atoms_move_by_Å": [2.14, 2.14], "saddle_above_the_lowest_form_eV": 0.6}], "neighbours_of_the_atom_that_moves_farthest": {"at_the_limiting_saddle": "3 Ge at 2.27 to 2.38 Å, 1 more Ge at 2.71 Å and 3 Zr at 2.72 to 2.91 Å", "nearest_other_atom_there": "Ge at 2.77 Å"}, "size_correction_in_the_barrier_eV": -0.06, "by_the_learned_potential_alone": {"barrier_eV": 0.67, "energies_along_the_limiting_hop_without_size_correction_eV": [0.0, 0.16, 0.52, 0.73, 0.56, 0.18, 0.0], "limiting_hop_bows_by_Å": 0.0}}, "ground_state": {"method": "r²SCAN", "program": "dft", "energy_above_hull_meV_per_atom": 0, "magnetic_order": "none"}, "notes_on_the_results": {"notes": ["As the potential relaxes it, without DFT, the interstitial is at (0.00, 0.31, 0.25), with 5 Ge at 2.38 to 2.43 Å and 5 Zr at 2.96 to 3.08 Å.", "On the potential's interstitial and saddle, r²SCAN found forces of 0.11 eV/Å (rms). Relaxing them in r²SCAN moved atoms by up to 0.13 Å. That took 1 step for the interstitial and 1 step for the saddle.", "Of 13 candidate hops, the potential has a finished band for 10. With no correction for the cell's size, it has the limiting hop's top at 0.73 eV. The lowest hops that this calculation left to the potential are one in which 2 atoms move together, by 2.14 and 2.11 Å, with its top at 1.00 eV; one in which 2 atoms move together, by 4.17 and 1.97 Å, at 1.68 eV by a path that bows 2.3 Å; one in which 2 atoms move together, by 5.65 and 1.97 Å, at 1.68 eV.", "By the potential alone, on structures that it relaxed and with its size corrections, joining hops into one network in the ac plane takes 0.01 eV more than its own easiest path.", "Joining hops into one network in all three directions takes 1.26 eV, by a calculation that rests partly on structures which only the potential relaxed.", "In the supercell the potential has 0.73 eV for the saddle that limits its own easiest path, and on the same structures, with no atom moved, a second potential, PET-OMat, has 0.65 eV."]}, "run_times": {"this_property": ["The learned potential PET-MAD, relaxations and nudged elastic bands for an interstitial's hops, then single points of the smaller cell in PET-OMat (55 atoms, at least 10 paths, minima and saddles relaxed again with 325 atoms): 22 min on 16 vCPUs (AMD EPYC).", "The learned potential PET-MAD, finite-difference Hessian to precondition DFT's steps, 3 runs (55 atoms): 36 to 61 s each on 4 vCPUs (AMD EPYC), summing to 2.6 min.", "r²SCAN single point, 6 runs (55 atoms, 60 k-points): 68 to 96 s each on 16 vCPUs (AMD EPYC), summing to 7.7 min.", "Together these used 8.1 vCPU-hours."]}}